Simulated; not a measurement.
{"formula": "Mg4Zn3Sn", "space_group": "P4/mmm", "property": "plasma frequency and Fermi velocity", "method": {"name": "r²SCAN", "program": "The DFT code and BoltzTraP2 26.3.1", "known_error": "In our tests on 28 metals, its plasma frequencies missed the measured ones by 13% in the median and were mostly too high, most of all in the magnets Fe and FeSn, at 1.7 and 2.6 times the measured."}, "notes": ["BoltzTraP2 interpolated the bands from 858 irreducible k-points. The sums over the Fermi surface are at 300 K, without spin–orbit coupling. The plasma frequency is Drude's, unscreened. All electrons are taken to have one mean free path λ, which isn't calculated. Correlations that make electrons heavier are left out."], "values": {"plasma_frequency_eV": 8.39, "rms_fermi_velocity_1e5_m_per_s": 12.4, "resistivity_times_mean_free_path_1e-16_ohm_m2": 9.13, "lowest_plasma_frequency_eV": 8.03, "highest_plasma_frequency_eV": 9.05, "resistivity_times_mean_free_path_along_best_axis_1e-16_ohm_m2": 7.81, "resistivity_times_mean_free_path_along_worst_axis_1e-16_ohm_m2": 9.98}, "structure": {"cell": {"a": 4.364, "c": 7.933}, "sites": [["Mg", "4i", 0, 0.5, 0.2299], ["Zn", "1a", 0, 0, 0], ["Zn", "1b", 0, 0, 0.5], ["Zn", "1c", 0.5, 0.5, 0], ["Sn", "1d", 0.5, 0.5, 0.5]], "relaxed_in": "r²SCAN", "starting_structure": "a calculated one from the Alexandria database"}, "ground_state": {"method": "r²SCAN", "program": "dft", "energy_above_hull_meV_per_atom": 134, "magnetic_order": "none"}, "notes_on_the_results": {"notes": ["The plasma frequency is 8.03 eV in the ab plane and 9.05 along c, with a root mean square of 8.39. On their own k-mesh, these sums have 0.33 states per eV and atom at the Fermi level.", "The resistivity times λ is 9.98 × 10⁻¹⁶ Ω m² in the ab plane and 7.81 along c, with a harmonic mean of 9.13."]}, "run_times": {"this_property": ["r²SCAN single point with band energies, 2 runs (8 atoms, 294 k-points): 13 s (bands at 60 k-points) and 15 s (bands at 147 k-points) on 4 vCPUs (AMD EPYC).", "r²SCAN single point with band energies, 5 runs (8 atoms, 294 k-points): from 7 s (bands at 324 k-points) to 12 s (bands at 858 k-points) on 16 vCPUs (AMD EPYC), summing to 46 s.", "BoltzTraP2, band interpolation and Boltzmann transport, 4 runs (8 atoms, 6 bands): from 14 s (324 irreducible k-points) to 16 s (858 irreducible k-points) on 4 vCPUs (Intel Xeon), summing to 60 s.", "Together these used 18 vCPU-minutes."]}}